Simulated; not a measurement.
{"formula": "K4Ni(N3)6·2H2O", "space_group": "P-1", "property": "orbital make-up of the electronic states", "method": {"name": "r²SCAN, with Löwdin's projections of the states", "program": "our DFT code", "known_error": "In our tests on 61 crystals, our DFT code and VASP agreed within 0.05 eV on a centre and 1 point on a share nine times in ten, but another choice of orbitals often changes a share by 10 to 60% of itself, and typically moves a centre by 0.1 eV, or by 0.3 for an early metal's d and 0.7 for a metal's p."}, "notes": ["Our DFT code projects the states on free atoms' orbitals, made orthogonal by Löwdin's method, and our own script averages over energy, so counts and shares are approximate.", "A shell's centre is the mean energy of the middle 80% of its filled states, over all its element's atoms, and its marks are the means around their 10% and 90% points. Its count includes its share of the bonds, so a formally empty shell has one too.", "What a shell has below the lowest energy that is counted, as in the 2s bands of N, O and F, is left out, so its count can be short.", "Energies are from the valence-band top, and states are counted down to −12 eV, or −17 for K 3p. A shell may have gaps between its marks, so its centre is a mean and needn't be a level. Weight in a distant band can pull a mark far out, and the centre too.", "The shares of the highest filled and the lowest empty state are means over any states that are degenerate with them. Those within 0.3 eV can differ, since a flatter band nearby can outweigh that state.", "The rest of the states lies in shells that aren't named, such as most elements' outer s, or in no orbital, as between the atoms. Most metals' empty p shells aren't projected on, so their neighbours' counts and shares take in part of that weight.", "The remaining notes are on the crystal's structure and ground state.", "r²SCAN makes azides too stable beside N₂. So an azide can seem stable though the real one would release energy by giving off N₂.", "r²SCAN can choose the wrong magnetic order, or give one to a crystal that really has none."], "caution": "The crystal's structure or ground state is in some doubt; see the notes after the results.", "structure": {"cell": {"a": 6.457, "b": 11.038, "c": 11.203, "alpha": 79.82, "beta": 89.09, "gamma": 83.57}, "sites": [["K", "2i", 0.1618, 0.01, 0.364], ["K", "2i", 0.2167, 0.9886, 0.8694], ["K", "2i", 0.2304, 0.5929, 0.0684], ["K", "2i", 0.2631, 0.4138, 0.429], ["Ni", "2i", 0.265, 0.4954, 0.7473], ["O", "2i", 0.2312, 0.9965, 0.1182], ["O", "2i", 0.2632, 0.0014, 0.6088], ["N", "2i", 0.0078, 0.6916, 0.8217], ["N", "2i", 0.0125, 0.4032, 0.2105], ["N", "2i", 0.0297, 0.7833, 0.8547], ["N", "2i", 0.0306, 0.2995, 0.7217], ["N", "2i", 0.019, 0.7903, 0.22], ["N", "2i", 0.0463, 0.7855, 0.5313], ["N", "2i", 0.0791, 0.3922, 0.6627], ["N", "2i", 0.1687, 0.6993, 0.5556], ["N", "2i", 0.2452, 0.3793, 0.9217], ["N", "2i", 0.2921, 0.6103, 0.5797], ["N", "2i", 0.3462, 0.2828, 0.9469], ["N", "2i", 0.4489, 0.1872, 0.9726], ["N", "2i", 0.4496, 0.6071, 0.8297], ["N", "2i", 0.4581, 0.2032, 0.276], ["N", "2i", 0.464, 0.6174, 0.2868], ["N", "2i", 0.4795, 0.7138, 0.3161], ["N", "2i", 0.4942, 0.703, 0.7764], ["N", "2i", 0.4924, 0.8088, 0.3454], ["H", "2i", 0.3061, 0.0673, 0.0869], ["H", "2i", 0.3356, 0.073, 0.6141], ["H", "2i", 0.3293, 0.9228, 0.1218], ["H", "2i", 0.3612, 0.9285, 0.6376]], "relaxed_in": "r²SCAN", "starting_structure": "a calculated one from the Materials Cloud three-dimensional crystals database, as copied in the data set Massive Atomic Diversity"}, "values": {"filled_shells": {"K 3p": {"electrons_per_atom": 6.0, "centre_eV": -12.75, "lower_mark_eV": -13.0, "upper_mark_eV": -12.5}, "Ni 3d": {"electrons_per_atom": 8.3, "centre_eV": -1.69, "lower_mark_eV": -4.2, "upper_mark_eV": -0.3}, "O 2p": {"electrons_per_atom": 5.0, "centre_eV": -5.03, "lower_mark_eV": -9.0, "upper_mark_eV": -3.0}, "N 2p": {"electrons_per_atom": 3.2, "centre_eV": -4.74, "lower_mark_eV": -7.8, "upper_mark_eV": -0.7}, "H 1s": {"electrons_per_atom": 0.4, "centre_eV": -8.53, "lower_mark_eV": -9.1, "upper_mark_eV": -5.4}}, "shares_within_0.3_eV_of_the_valence_band_top_percent": {"N 2p": 69, "Ni 3d": 27, "the rest": 3}, "shares_within_0.3_eV_of_the_conduction_band_bottom_percent": {"Ni 3d": 64, "N 2p": 30, "the rest": 5}, "shares_of_the_highest_filled_state_percent": {"N 2p": 74, "Ni 3d": 22, "the rest": 3}, "shares_of_the_lowest_empty_state_percent": {"Ni 3d": 64, "N 2p": 29, "H 1s": 1, "the rest": 5}}, "ground_state": {"method": "r²SCAN", "program": "our DFT code", "energy_above_hull_meV_per_atom": 188, "magnetic_order": "antiferromagnetic", "kind_of_order_is_decided_in_this_method": false}, "notes_on_the_results": {"notes": ["The highest energy at which K 3p holds most of the states is −12.39 eV, and the next band begins 3.25 eV above that.", "The remaining notes are on the crystal's structure and ground state.", "The magnetic order is undecided, since the lowest states are too close to rank with confidence.", "The gap depends on the order: in r²SCAN and on the same k-points, another state, with a net moment of 2.0 μB per formula unit, has a gap that is 0.05 eV narrower.", "Without a U, the gap in r²SCAN of a compound with moments on an open d shell can be several times too narrow."]}, "run_times": {"this_property": ["Our DFT code, r²SCAN single point with density of states (58 atoms, 36 k-points, 270-point k-mesh for the density of states, spin-polarised): 18 min on 16 vCPUs (AMD EPYC)."]}}